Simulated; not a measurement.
{"formula": "BaHf(BO3)2", "space_group": "R-3c", "property": "shifts of the vibrations at Γ with pressure", "method": {"name": "harmonic modes at Γ, from force constants by perturbation theory in r²SCAN, in cells with 2% less and more volume, with the shape and atoms relaxed", "program": "The DFT code, with our own scripts for the modes and their slopes", "known_error": "In our tests on 14 insulators without moments, half of 62 measured slopes, all under 10 cm⁻¹ per GPa, were met within 0.4, and nine in ten within 1.1."}, "notes": ["A Grüneisen parameter is −d ln ν/d ln V, and a slope is that times the frequency over the bulk modulus, both at zero pressure and 0 K.", "Under 50 cm⁻¹ neither a Grüneisen parameter nor a slope counts as a value, since a small error in the forces can change them much.", "In our tests, two codes' Grüneisen parameters differed by up to 0.15 for lines above 170 cm⁻¹, and mostly by up to 0.4 for those from 90 to 150, and none under 90 was compared. For a line near 90 cm⁻¹ that pressure softens fast, they were −5.9 and −4.4.", "Polar modes are taken at their transverse frequencies.", "The values leave out spin–orbit coupling.", "The remaining notes are on the crystal's structure and ground state.", "The gap in r²SCAN is typically 20 to 30% too narrow, by our tests."], "values": {"highest_mode_slope_cm-1_per_GPa": 7.2, "highest_mode_gruneisen_parameter": 0.5, "least_gruneisen_parameter_of_modes_from_50_cm-1": -3.3, "modes": [{"frequency_cm-1": 49, "symmetry": "Eu", "allowed_in": "infrared", "gruneisen_parameter": null, "slope_cm-1_per_GPa": null, "kinetic_energy_and_motion": "Hf 62%, O 31%"}, {"frequency_cm-1": 61, "symmetry": "Eg", "allowed_in": "Raman", "gruneisen_parameter": -2.2, "slope_cm-1_per_GPa": -1.5, "kinetic_energy_and_motion": "Ba 70%, O 27%"}, {"frequency_cm-1": 79, "symmetry": "A2u", "allowed_in": "infrared", "gruneisen_parameter": -1.8, "slope_cm-1_per_GPa": -1.7, "kinetic_energy_and_motion": "Ba 51%, O 39%"}, {"frequency_cm-1": 93, "symmetry": "A1u", "allowed_in": "neither Raman nor infrared", "gruneisen_parameter": 2.3, "slope_cm-1_per_GPa": 2.4, "kinetic_energy_and_motion": "Hf 63%, O 32%"}, {"frequency_cm-1": 94, "symmetry": "A2g", "allowed_in": "neither Raman nor infrared", "gruneisen_parameter": -3.3, "slope_cm-1_per_GPa": -3.6, "kinetic_energy_and_motion": "Ba 65%, O 34%"}, {"frequency_cm-1": 98, "symmetry": "Eu", "allowed_in": "infrared", "gruneisen_parameter": 3.1, "slope_cm-1_per_GPa": 3.5, "kinetic_energy_and_motion": "Ba 67%, Hf 23%"}, {"frequency_cm-1": 116, "symmetry": "Eg", "allowed_in": "Raman", "gruneisen_parameter": -0.1, "slope_cm-1_per_GPa": -0.1, "kinetic_energy_and_motion": "O 68%, Ba 27%"}, {"frequency_cm-1": 141, "symmetry": "Eg", "allowed_in": "Raman", "gruneisen_parameter": 0.6, "slope_cm-1_per_GPa": 0.9, "kinetic_energy_and_motion": "O 87%; shifts BO₃ groups"}, {"frequency_cm-1": 153, "symmetry": "A2g", "allowed_in": "neither Raman nor infrared", "gruneisen_parameter": 0.1, "slope_cm-1_per_GPa": 0.1, "kinetic_energy_and_motion": "O 65%, Ba 32%"}, {"frequency_cm-1": 155, "symmetry": "A1g", "allowed_in": "Raman", "gruneisen_parameter": -0.7, "slope_cm-1_per_GPa": -1.3, "kinetic_energy_and_motion": "O 97%; turns BO₃ groups"}, {"frequency_cm-1": 190, "symmetry": "A1u", "allowed_in": "neither Raman nor infrared", "gruneisen_parameter": 0.17, "slope_cm-1_per_GPa": 0.4, "kinetic_energy_and_motion": "O 88%; turns BO₃ groups"}, {"frequency_cm-1": 193, "symmetry": "A2u", "allowed_in": "infrared", "gruneisen_parameter": 0.68, "slope_cm-1_per_GPa": 1.5, "kinetic_energy_and_motion": "O 67%, Ba 17%, Hf 16%; turns BO₃ groups"}, {"frequency_cm-1": 204, "symmetry": "Eu", "allowed_in": "infrared", "gruneisen_parameter": -0.3, "slope_cm-1_per_GPa": -0.7, "kinetic_energy_and_motion": "O 78%, Hf 18%"}, {"frequency_cm-1": 219, "symmetry": "Eu", "allowed_in": "infrared", "gruneisen_parameter": 0.45, "slope_cm-1_per_GPa": 1.1, "kinetic_energy_and_motion": "O 69%, Hf 26%"}, {"frequency_cm-1": 292, "symmetry": "A2u", "allowed_in": "infrared", "gruneisen_parameter": 0.89, "slope_cm-1_per_GPa": 3.0, "kinetic_energy_and_motion": "O 52%, Hf 36%"}, {"frequency_cm-1": 297, "symmetry": "Eu", "allowed_in": "infrared", "gruneisen_parameter": 1.12, "slope_cm-1_per_GPa": 3.8, "kinetic_energy_and_motion": "O 80%, Hf 17%"}, {"frequency_cm-1": 323, "symmetry": "Eu", "allowed_in": "infrared", "gruneisen_parameter": 1.4, "slope_cm-1_per_GPa": 5.2, "kinetic_energy_and_motion": "O 88%; turns BO₃ groups"}, {"frequency_cm-1": 364, "symmetry": "Eg", "allowed_in": "Raman", "gruneisen_parameter": 0.89, "slope_cm-1_per_GPa": 3.7, "kinetic_energy_and_motion": "O 94%"}, {"frequency_cm-1": 383, "symmetry": "Eg", "allowed_in": "Raman", "gruneisen_parameter": 1.11, "slope_cm-1_per_GPa": 4.8, "kinetic_energy_and_motion": "O 96%; turns BO₃ groups"}, {"frequency_cm-1": 385, "symmetry": "A1u", "allowed_in": "neither Raman nor infrared", "gruneisen_parameter": 0.71, "slope_cm-1_per_GPa": 3.1, "kinetic_energy_and_motion": "O 50%, B 25%, Hf 24%; shifts BO₃ groups"}, {"frequency_cm-1": 387, "symmetry": "A2g", "allowed_in": "neither Raman nor infrared", "gruneisen_parameter": 0.59, "slope_cm-1_per_GPa": 2.6, "kinetic_energy_and_motion": "O 72%, B 25%; shifts BO₃ groups"}, {"frequency_cm-1": 388, "symmetry": "A1g", "allowed_in": "Raman", "gruneisen_parameter": 0.8, "slope_cm-1_per_GPa": 3.5, "kinetic_energy_and_motion": "O 74%, B 26%; shifts BO₃ groups"}, {"frequency_cm-1": 611, "symmetry": "Eu", "allowed_in": "infrared", "gruneisen_parameter": 0.38, "slope_cm-1_per_GPa": 2.6, "kinetic_energy_and_motion": "O 87%; bends BO₃ groups"}, {"frequency_cm-1": 615, "symmetry": "Eu", "allowed_in": "infrared", "gruneisen_parameter": 0.41, "slope_cm-1_per_GPa": 2.9, "kinetic_energy_and_motion": "O 88%; bends BO₃ groups"}, {"frequency_cm-1": 629, "symmetry": "Eg", "allowed_in": "Raman", "gruneisen_parameter": 0.37, "slope_cm-1_per_GPa": 2.6, "kinetic_energy_and_motion": "O 87%; bends BO₃ groups"}, {"frequency_cm-1": 633, "symmetry": "Eg", "allowed_in": "Raman", "gruneisen_parameter": 0.39, "slope_cm-1_per_GPa": 2.9, "kinetic_energy_and_motion": "O 88%; bends BO₃ groups"}, {"frequency_cm-1": 722, "symmetry": "A2u", "allowed_in": "infrared", "gruneisen_parameter": -0.2, "slope_cm-1_per_GPa": -1.7, "kinetic_energy_and_motion": "B 80%, O 20%; bends BO₃ groups"}, {"frequency_cm-1": 745, "symmetry": "A1g", "allowed_in": "Raman", "gruneisen_parameter": -0.13, "slope_cm-1_per_GPa": -1.1, "kinetic_energy_and_motion": "B 71%, O 29%; bends BO₃ groups"}, {"frequency_cm-1": 750, "symmetry": "A2g", "allowed_in": "neither Raman nor infrared", "gruneisen_parameter": -0.08, "slope_cm-1_per_GPa": -0.7, "kinetic_energy_and_motion": "B 72%, O 28%; bends BO₃ groups"}, {"frequency_cm-1": 755, "symmetry": "A1u", "allowed_in": "neither Raman nor infrared", "gruneisen_parameter": -0.12, "slope_cm-1_per_GPa": -1.0, "kinetic_energy_and_motion": "B 68%, O 31%; bends BO₃ groups"}, {"frequency_cm-1": 997, "symmetry": "A2u", "allowed_in": "infrared", "gruneisen_parameter": 0.47, "slope_cm-1_per_GPa": 5.4, "kinetic_energy_and_motion": "O 99%; stretches B–O symmetrically"}, {"frequency_cm-1": 1005, "symmetry": "A1u", "allowed_in": "neither Raman nor infrared", "gruneisen_parameter": 0.48, "slope_cm-1_per_GPa": 5.5, "kinetic_energy_and_motion": "O 99%; stretches B–O symmetrically"}, {"frequency_cm-1": 1029, "symmetry": "A1g", "allowed_in": "Raman", "gruneisen_parameter": 0.49, "slope_cm-1_per_GPa": 5.7, "kinetic_energy_and_motion": "O 100%; stretches B–O symmetrically"}, {"frequency_cm-1": 1031, "symmetry": "A2g", "allowed_in": "neither Raman nor infrared", "gruneisen_parameter": 0.5, "slope_cm-1_per_GPa": 5.9, "kinetic_energy_and_motion": "O 100%; stretches B–O symmetrically"}, {"frequency_cm-1": 1238, "symmetry": "Eu", "allowed_in": "infrared", "gruneisen_parameter": 0.48, "slope_cm-1_per_GPa": 6.8, "kinetic_energy_and_motion": "B 75%, O 25%; stretches B–O antisymmetrically"}, {"frequency_cm-1": 1247, "symmetry": "Eu", "allowed_in": "infrared", "gruneisen_parameter": 0.5, "slope_cm-1_per_GPa": 7.2, "kinetic_energy_and_motion": "B 76%, O 24%; stretches B–O antisymmetrically"}, {"frequency_cm-1": 1254, "symmetry": "Eg", "allowed_in": "Raman", "gruneisen_parameter": 0.48, "slope_cm-1_per_GPa": 6.8, "kinetic_energy_and_motion": "B 73%, O 27%; stretches B–O antisymmetrically"}, {"frequency_cm-1": 1263, "symmetry": "Eg", "allowed_in": "Raman", "gruneisen_parameter": 0.5, "slope_cm-1_per_GPa": 7.2, "kinetic_energy_and_motion": "B 74%, O 26%; stretches B–O antisymmetrically"}], "bulk_modulus_GPa": 88, "percent_change_of_axes_for_1_percent_of_volume": {"a": 0.09, "c": 0.82}}, "structure": {"cell": {"a": 5.155, "c": 33.952}, "sites": [["Ba", "6a", 0, 0, 0.25], ["Hf", "6b", 0, 0, 0], ["B", "12c", 0, 0, 0.1312], ["O", "36f", 0.0334, 0.4593, 0.2971]], "relaxed_in": "r²SCAN", "starting_structure": "a measured one from the Crystallography Open Database"}, "ground_state": {"method": "r²SCAN", "program": "dft", "energy_above_hull_meV_per_atom": 0, "magnetic_order": "none"}, "notes_on_the_results": {"notes": ["A separate calculation of its harmonic spectrum, by frozen waves, found no imaginary mode at its own wavevectors.", "The remaining notes are on the crystal's structure and ground state.", "The crystal's relaxation began in space group R3c with 20 atoms in the primitive cell, and ended within 0.03 Å of the higher symmetry of space group R-3c."]}, "run_times": {"this_property": ["r²SCAN relaxation in a fixed cell, 5 runs (20 atoms, 196 k-points): from 8 s (1 step) to 21 s (5 steps) on 16 vCPUs (AMD EPYC), summing to 70 s.", "r²SCAN DFPT Γ-point phonons with their ground state, 3 runs (20 atoms, 49 k-points): 29 to 35 s each on 16 vCPUs (AMD EPYC), summing to 95 s.", "Together these used 44 vCPU-minutes."]}}